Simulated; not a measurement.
{"formula": "La8CoSn2", "space_group": "C2/m", "property": "relaxed structure and formation energy", "method": {"name": "r²SCAN", "program": "dft", "known_error": "On magnetic metals in our tests, it missed measured formation enthalpies by 0.08 eV per atom and volumes by 2% on average. Its competing phases and elements may have used any of our builds. Put on one zero, their energies agreed within 0.13 meV per atom in nine of ten, but about one magnetic run in fifty ended in another state."}, "notes": ["A learned potential took the relaxation's first steps, and DFT finished it. No distortion of lower symmetry was looked for, except any that an order of spins or orbitals brings, so the crystal may be unstable against one.", "The values with spin–orbit coupling rest on a further run, with no atom moved and the spins started along c. All the others leave it out.", "The hull is built from a list of measured and predicted phases of these elements, in the same method. Most of those were relaxed by a learned potential and then loosely by DFT, which in a few left the potential's cell as it was.", "In our tests the cohesive energies of 22 transition metals missed by 0.4 eV per atom on average, and a compound carries its elements' errors in proportion.", "The states at the Fermi level are averaged over about 0.1 eV.", "A label such as La1 counts that element's sites, in the structure's order.", "The formation energy is relative to double hcp La, ferromagnetic fcc Co (lower in r²SCAN than its usual form) and grey Sn.", "Our list of phases has no other structure of this formula, so none was compared.", "r²SCAN puts the magnetic metals Cr, Fe and Co too low in energy beside many of their compounds, so one that has been made can seem unstable, most of all where that element is among its competing phases. In our tests, the formation energies of CoSb, Co₂P, Zr₂Co, HfCo₂, FeGe, FeSi and Cr₃Si lay about 0.1 to 0.2 eV per atom above measured ones, but those of Pt's alloys with Cr or Fe (CrPt₃, FePt, FePt₃ and Fe₃Pt) lay about as far below. r²SCAN puts grey tin, the reference for Sn, about 0.1 eV per atom too far below white tin, the metal (against the real difference in Mehl et al., arXiv:2010.07168). So a metal's formation energy can be about 0.1 eV too high for each Sn atom, as our fit to measured intermetallics also finds, with a wide scatter. That changes its energy above the hull only where elemental Sn is a competing phase."], "caution": "Some of these results are doubtful; see the notes after them.", "values": {"formation_energy_eV_per_atom": -0.391, "energy_above_hull_meV_per_atom": 42, "cohesive_energy_eV_per_atom": 4.27, "band_gap_eV": 0.0, "states_at_fermi_level_per_eV_per_atom": 0.8, "unenhanced_sommerfeld_coefficient_mJ_per_K2_per_mol_of_atoms": 1.9, "density_g_per_cm3": 6.85, "volume_Å3_per_atom": 31.01, "magnetic_order": "antiferromagnetic", "kind_of_order_is_decided_in_this_method": true, "net_moment_μB_per_formula_unit": 0.0, "formation_energy_with_spin_orbit_eV_per_atom": -0.39, "band_gap_with_spin_orbit_eV": 0.0, "states_at_fermi_level_with_spin_orbit_per_eV_per_atom": 0.8, "dimensions_of_bonding": 3, "is_polar": false, "nearest_neighbours_Å": {"La–Co": 2.49, "La–La": 2.95, "La–Sn": 3.39}, "neighbours": {"La1": "1 Co at 2.49 Å, 9 La at 3.25 to 4.16 Å and 2 Sn at 3.49 Å", "La2": "1 Co at 3.00 Å, 7 La at 3.35 to 3.79 Å and 3 Sn (2 at 3.39 and 1 at 3.54 Å)", "La3": "10 La (4 at 3.35 to 3.61 and 6 at 4.10 to 4.22 Å) and 4 Sn (1 at 3.42, 2 at 3.47 and 1 at 3.65 Å)", "La4": "8 La (3 at 2.95 to 3.25 and 5 at 3.79 to 4.22 Å), 2 Co at 3.17 Å and 2 Sn at 3.51 and 3.61 Å", "Co": "8 La (2 at 2.49, 2 at 3.00 and 4 at 3.17 Å, the nearest two 180° apart)", "Sn": "11 La at 3.39 to 3.65 Å"}, "lowest_mixture_of_other_formulas": [{"formula": "La5CoSn2", "space_group": "Pbam", "share_of_atoms": 0.727, "formation_energy_eV_per_atom": -0.594, "structure_is_from": "Alexandria"}, {"formula": "La", "share_of_atoms": 0.273}], "energy_above_that_mixture_meV_per_atom": 42}, "structure": {"cell": {"a": 18.872, "b": 5.618, "c": 6.808, "beta": 109.07}, "sites": [["La", "4i", 0.0839, 0, 0.7839], ["La", "4i", 0.145, 0, 0.3548], ["La", "4i", 0.2791, 0, 0.8205], ["La", "4i", 0.4975, 0, 0.7812], ["Co", "2a", 0, 0, 0], ["Sn", "4i", 0.3322, 0, 0.3517]], "relaxed_in": "r²SCAN", "before_relaxation": {"source": "a calculated one from the Alexandria database", "space_group": "C2/m", "cell": {"a": 18.775, "b": 5.635, "c": 6.845, "beta": 110.27}, "sites": [["La", "4i", 0.0862, 0, 0.7818], ["La", "4i", 0.1432, 0, 0.354], ["La", "4i", 0.2821, 0, 0.8254], ["La", "4i", 0.4974, 0, 0.7795], ["Co", "2a", 0, 0, 0], ["Sn", "4i", 0.3304, 0, 0.3521]]}}, "notes_on_the_results": {"notes": ["DFT often gives a metal weak moments that the real one lacks, so this one's may not be real."]}, "run_times": {"relaxation_and_ground_state": ["The learned potential PET-OMat, first guess at the structure, which DFT may not use (11 atoms): 7 s on 4 vCPUs (AMD EPYC).", "r²SCAN single point, 2 runs (11 atoms): 21 s (100 k-points, light settings) and 47 s (36 k-points, spin-polarised) on 4 vCPUs (AMD EPYC).", "r²SCAN single point, 12 runs: from 16 s (22 atoms, 60 k-points, spin-polarised, light settings) to 77 s (22 atoms, 144 k-points, spin-polarised) on 16 vCPUs (AMD EPYC), summing to 6.9 min.", "r²SCAN relaxation, 2 runs (11 atoms, 120 k-points, spin-polarised, 9 steps): 90 s to 2.1 min each on 16 vCPUs (AMD EPYC).", "r²SCAN single point with band energies (22 atoms, 144 k-points, bands at 132 k-points, spin-polarised): 3.8 min on 16 vCPUs (AMD EPYC).", "r²SCAN single point with density of states (22 atoms, 30 k-points, 240-point k-mesh for the density of states, spin-polarised): 70 s on 16 vCPUs (AMD EPYC).", "r²SCAN+SOC single point with density of states (22 atoms, 30 k-points, 240-point k-mesh for the density of states): 7.0 min on 16 vCPUs (AMD EPYC).", "Together these used 6.1 vCPU-hours."]}}